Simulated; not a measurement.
{"formula": "LiFeAs2O7", "space_group": "C2", "property": "altermagnetism and spin splitting", "method": {"name": "r²SCAN+U (U = 2.5 eV on Fe)", "program": "dft", "known_error": "Its classing of a given order agreed with a second analysis for all 137 antiferromagnets in our tests, so it is as sure as the calculated order and structure."}, "notes": ["These values belong to the calculated collinear order, which may well not be the real one, and another order would have others.", "In the calculated order, spins are opposed in all of the Fe–Fe pairs at 4.76 Å and in none at 5.34 Å. The real crystal's pattern can be another.", "The remaining notes are on the crystal's structure and ground state.", "In our tests on oxides, the gap in r²SCAN with a U missed measured ones by 0.5 eV on average, and was about as often too wide as too narrow.", "r²SCAN+U can choose the wrong magnetic order, or give one to a crystal that really has none."], "structure": {"cell": {"a": 6.698, "b": 8.316, "c": 4.759, "beta": 104.14}, "sites": [["Li", "2a", 0, 0, 0], ["Fe", "2a", 0, 0.6231, 0], ["As", "4c", 0.2164, 0.2864, 0.4078], ["O", "2b", 0, 0.2065, 0.5], ["O", "4c", 0.1073, 0.8063, 0.2759], ["O", "4c", 0.169, 0.4666, 0.2564], ["O", "4c", 0.251, 0.6429, 0.8251]], "relaxed_in": "r²SCAN+U (U = 2.5 eV on Fe)", "starting_structure": "a calculated one from the Materials Project"}, "values": {"is_altermagnet": false, "largest_spin_moment_within_a_sphere_μB": 4.01}, "measured": ["Measured: ordered moment 4.28 μB (for Fe, incommensurate spiral structure, neutron powder diffraction)."], "ground_state": {"method": "r²SCAN+U", "program": "dft", "energy_above_hull_meV_per_atom": 0, "magnetic_order": "antiferromagnetic"}, "notes_on_the_results": {"notes": ["It isn't an altermagnet, since a translation takes one spin's atoms to the other's, which makes the two spins' bands the same at every k-point. None of the orders that were searched is one."]}}